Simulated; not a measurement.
{"material": "amorphous SiO₂/largely crystalline HfO₂ with an oxide layer of 75% Nb and 25% Al", "family": "dipole layers between amorphous silica and largely crystalline hafnia", "design": {"dopant": "Nb", "codopant": "Al", "share": 25}, "added_cations_1e14_per_cm2": {"Al": 1.81, "Nb": 5.44}, "method": "Learned potentials made this structure. NEP89 quenched the two films, and PET-MAD relaxed them, and then, with every mass set to 25 u, melted the middle of the stack at 5000 K, held it at 3200 K for 4.5 ps, cooled it to 1400 K in 9 ps and then to 100 K, and relaxed it. r²SCAN at 500 eV (PAW, Γ point, dipole correction) then relaxed it for up to 12 steps, towards 0.12 eV/Å. Atoms tagged 0 stayed where the potentials put them, and those tagged 2 moved as one body. The undoped stacks' and crystalline oxides' values were calculated beforehand in the DFT code, with the same PAW files. A threshold shift is the vacuum step of a blank, which is the same stack with a layer of HfO₂, less this stack's.", "check_against_measurements": "This method missed its check: for six elements, differences between mean shifts were 0.32 V off, where 0.25 was allowed and predicting no change gives 0.44. That supports a large change's direction, and not its size. The other quantities are unchecked. Measured with Al alone, in other stacks: +40 mV for each 10¹⁴/cm² (Suarez-Segovia et al., IEEE Electron Device Letters), and +0.12 V for 0.56 nm of its oxide (Zheng et al., IEEE Transactions on Electron Devices, 2022). No measured shift was compared for Nb.", "limits": "There is no silicon channel, gate metal or fixed charge, and the layer was put at the interface by hand. The potentials have no explicit long-range electrostatics. PET-MAD's energies favour large dipoles more than r²SCAN's do, so it probably exaggerates differences between layers. The slab's free faces can set its gap. The melt's height is fixed by an assumed volume for each oxide, which the added thickness mostly repeats.", "note": "This is one small glass. Its step scatters from glass to glass by 0.6 to 1.2 V, depending on the layer, so only the mean of many is a prediction. A state's shares are as the DFT code divides it among the atoms, and another division would give other shares.", "zero_of_the_shifts": "The blank only adds HfO₂ to HfO₂, which should shift nothing, yet its vacuum step lies 0.26 ± 0.05 V from that of the stack with no layer, for an unknown cause. So the zero of these shifts is unsure by about that much, and those from the blank were mostly more negative than the measured ones. This layer's mean shift is negative from the blank and positive from the stack with no layer, so the calculation doesn't show which way it moves a threshold.", "threshold_shift_of_all_cells_V": {"mean": -0.023, "standard_error": 0.067, "cells": 127, "mean_from_the_stack_with_no_layer": 0.238}, "r2SCAN": {"vacuum_step_hafnia_less_silica_eV": -1.196, "slab_gap_eV": 2.968, "highest_filled_state_shares": {"O": 0.95, "Si": 0.0, "Hf": 0.05, "Nb": 0.0, "Al": 0.0}, "lowest_empty_state_shares": {"O": 0.32, "Si": 0.01, "Hf": 0.05, "Nb": 0.62, "Al": 0.0}, "threshold_shift_V": -0.448, "largest_force_left_eV_per_angstrom": 0.053, "dopants": {"Al": {"effective_coordination_number": 3.88, "oxygen_bond_angstrom": 1.78, "share_of_its_oxygens_on_Si": 0.33, "share_of_its_oxygens_on_Hf": 0.17}, "Nb": {"effective_coordination_number": 4.84, "oxygen_bond_angstrom": 1.929, "share_of_its_oxygens_on_Si": 0.31, "share_of_its_oxygens_on_Hf": 0.55}}, "Si_O_Si_bridges": 42, "oxygens_on_one_Si": 12, "O_O_bonds": 0}, "structure_from_the_learned_potentials": {"cell_angstrom": [10.5, 10.5, 30.0], "elements": "O O O O O O Si Si Si O O O Si O Si Si Si Si O O O O O Si O O O Si O O Si O O O Si O O O Si O O Si O O O O O Si Si O Si O O O O O Si O O Si O Si O Si Si Si O O Si O O O O Hf Hf O Hf Hf O O Hf O O O Hf O O O O O O O Hf O Hf O O O O O Hf Hf O O O Hf Hf Hf O Hf O Hf O O O Hf O Hf O O O O O Hf O O O O O Hf O O Hf O Hf O O O Hf O O Hf Hf O O Nb O Al Nb Nb Nb O O O Al O O O O O Nb O O O Nb O O O O O", "tags": "11001100000011010001100001110101101101101100000100001011100001010101011112222112122221212122212121222122211211112112121221211112221211111111221211111111111111111111111111", "positions_angstrom": [[10.282, 6.575, 12.586], [3.533, 5.282, 11.046], [2.245, 6.961, 6.255], [9.739, 0.756, 5.468], [1.328, 0.947, 11.26], [6.367, 10.356, 10.693], [4.377, 3.445, 7.036], [8.325, 4.834, 6.817], [2.793, 5.748, 7.184], [3.972, 4.904, 6.404], [1.731, 2.239, 9.107], [9.006, 8.667, 5.796], [7.403, 0.624, 15.514], [5.062, 7.762, 13.136], [6.05, 4.673, 9.045], [7.694, 0.333, 11.524], [5.438, 9.182, 6.873], [8.047, 7.608, 6.593], [8.058, 1.578, 7.239], [3.019, 2.812, 11.404], [3.813, 7.792, 10.808], [2.16, 9.079, 8.006], [0.265, 2.458, 7.045], [9.608, 6.411, 8.828], [4.755, 3.789, 8.597], [6.747, 3.937, 10.344], [2.364, 7.35, 13.146], [0.274, 10.224, 11.413], [3.973, 8.956, 6.198], [7.741, 6.981, 12.322], [6.451, 1.424, 7.117], [7.609, 1.915, 11.804], [3.894, 4.047, 13.558], [10.213, 9.863, 7.676], [8.97, 5.983, 11.888], [8.567, 4.445, 12.188], [1.187, 9.284, 5.598], [5.582, 6.116, 9.614], [3.032, 4.225, 12.19], [9.506, 5.06, 7.93], [9.247, 6.071, 10.32], [1.134, 6.25, 13.406], [5.422, 9.258, 8.516], [1.712, 4.614, 7.655], [3.032, 2.526, 6.923], [6.487, 8.022, 6.466], [5.645, 2.652, 6.405], [4.026, 6.411, 9.975], [9.346, 2.083, 6.379], [3.34, 6.514, 8.496], [2.411, 8.58, 6.47], [6.914, 4.845, 7.664], [7.556, 9.802, 12.779], [8.411, 7.38, 8.202], [0.666, 9.251, 10.184], [9.222, 0.103, 11.047], [2.52, 1.628, 10.41], [0.404, 7.352, 8.599], [8.251, 6.157, 5.88], [1.647, 2.975, 7.678], [6.047, 0.08, 6.313], [3.635, 8.127, 12.386], [5.942, 1.275, 8.65], [7.272, 3.498, 11.845], [10.173, 9.781, 6.055], [5.278, 0.089, 9.506], [8.738, 3.546, 5.895], [3.794, 0.634, 9.997], [0.667, 8.96, 8.62], [6.662, 2.006, 15.324], [0.492, 9.592, 12.881], [3.303, 9.655, 12.675], [2.045, 6.945, 20.529], [2.037, 4.45, 22.999], [9.034, 4.443, 23.005], [0.285, 0.308, 22.707], [0.29, 7.033, 24.1], [7.149, 7.82, 20.525], [5.682, 4.054, 20.872], [7.288, 5.559, 22.72], [9.085, 10.382, 18.937], [7.288, 0.31, 22.714], [5.539, 5.889, 24.531], [0.269, 3.03, 22.516], [3.786, 1.78, 24.1], [8.915, 6.862, 20.544], [2.035, 0.64, 24.517], [0.208, 6.399, 18.856], [5.534, 3.078, 24.485], [2.958, 1.421, 20.049], [2.045, 8.333, 24.463], [3.804, 8.282, 22.512], [0.281, 1.781, 24.099], [4.06, 1.962, 15.404], [3.795, 7.035, 24.1], [2.308, 4.345, 20.724], [9.041, 8.33, 24.477], [8.669, 7.914, 17.181], [2.041, 5.893, 24.523], [2.028, 3.08, 24.466], [5.54, 9.695, 22.996], [0.211, 7.965, 20.411], [9.037, 0.635, 24.525], [3.789, 0.31, 22.705], [5.545, 8.331, 24.475], [7.312, 2.895, 20.325], [5.756, 0.095, 19.108], [5.54, 4.444, 23.008], [3.864, 6.765, 18.689], [3.932, 3.15, 20.336], [3.858, 4.286, 18.606], [5.306, 5.529, 17.876], [5.531, 0.635, 24.523], [9.535, 5.206, 17.003], [0.131, 2.746, 15.628], [7.284, 1.781, 24.107], [5.431, 6.965, 20.745], [9.036, 9.694, 22.998], [3.109, 9.43, 15.433], [9.043, 5.888, 24.529], [3.794, 3.031, 22.519], [0.673, 6.393, 14.946], [3.792, 5.557, 22.715], [3.659, 8.406, 17.128], [7.719, 0.046, 17.053], [7.017, 5.961, 18.794], [8.4, 3.387, 18.516], [9.027, 3.078, 24.483], [7.282, 3.028, 22.522], [2.038, 9.699, 22.992], [0.272, 9.123, 18.745], [0.286, 5.556, 22.714], [3.77, 8.028, 20.463], [0.152, 0.995, 19.755], [8.897, 5.374, 19.117], [8.774, 4.247, 20.81], [9.084, 9.376, 20.791], [3.505, 9.375, 18.913], [2.136, 5.483, 19.084], [5.466, 9.566, 20.808], [0.284, 8.28, 22.514], [7.292, 7.035, 24.107], [0.096, 7.207, 16.658], [7.294, 8.279, 22.517], [1.907, 9.462, 20.858], [5.22, 3.282, 14.73], [8.869, 0.711, 14.785], [1.991, 9.69, 13.822], [6.994, 8.574, 16.714], [10.481, 0.597, 15.729], [6.864, 8.191, 13.455], [1.014, 3.86, 18.235], [7.178, 8.987, 18.862], [5.4, 4.521, 16.117], [2.981, 0.701, 15.857], [7.354, 7.43, 15.059], [5.292, 9.806, 17.294], [5.478, 2.061, 19.344], [1.618, 0.762, 14.671], [5.412, 7.323, 16.802], [10.068, 3.364, 17.235], [2.074, 0.631, 17.378], [1.634, 4.826, 12.793], [7.62, 0.945, 19.842], [1.76, 0.255, 19.308], [9.858, 1.237, 17.435], [0.14, 9.255, 15.925], [6.323, 3.646, 13.146], [6.64, 9.729, 15.059], [2.005, 7.242, 17.152]]}, "structure_after_r2SCAN": {"cell_angstrom": [10.5, 10.5, 30.0], "elements": "O O O O O O Si Si Si O O O Si O Si Si Si Si O O O O O Si O O O Si O O Si O O O Si O O O Si O O Si O O O O O Si Si O Si O O O O O Si O O Si O Si O Si Si Si O O Si O O O O Hf Hf O Hf Hf O O Hf O O O Hf O O O O O O O Hf O Hf O O O O O Hf Hf O O O Hf Hf Hf O Hf O Hf O O O Hf O Hf O O O O O Hf O O O O O Hf O O Hf O Hf O O O Hf O O Hf Hf O O Nb O Al Nb Nb Nb O O O Al O O O O O Nb O O O Nb O O O O O", "tags": "11001100000011010001100001110101101101101100000100001011100001010101011112222112122221212122212121222122211211112112121221211112221211111111221211111111111111111111111111", "positions_angstrom": [[10.162, 6.615, 12.549], [3.47, 5.322, 10.99], [2.245, 6.961, 6.255], [9.739, 0.756, 5.468], [1.32, 0.996, 11.24], [6.328, 10.351, 10.692], [4.377, 3.445, 7.036], [8.325, 4.834, 6.817], [2.793, 5.748, 7.184], [3.972, 4.904, 6.404], [1.731, 2.239, 9.107], [9.006, 8.667, 5.796], [7.33, 0.76, 15.197], [4.977, 7.887, 13.064], [6.05, 4.673, 9.045], [7.697, 0.347, 11.44], [5.438, 9.182, 6.873], [8.047, 7.608, 6.593], [8.058, 1.578, 7.239], [3.025, 2.845, 11.396], [3.822, 7.845, 10.724], [2.16, 9.079, 8.006], [0.265, 2.458, 7.045], [9.608, 6.411, 8.828], [4.755, 3.789, 8.597], [6.787, 3.905, 10.288], [2.307, 7.334, 12.962], [0.209, 10.325, 11.322], [3.973, 8.956, 6.198], [7.595, 6.84, 12.204], [6.451, 1.424, 7.117], [7.485, 1.885, 11.866], [3.797, 4.225, 13.511], [10.213, 9.863, 7.676], [8.906, 5.923, 11.848], [8.584, 4.369, 12.16], [1.187, 9.284, 5.598], [5.587, 6.106, 9.637], [2.949, 4.287, 12.129], [9.506, 5.06, 7.93], [9.232, 6.019, 10.295], [1.063, 6.291, 13.288], [5.422, 9.258, 8.516], [1.712, 4.614, 7.655], [3.032, 2.526, 6.923], [6.487, 8.022, 6.466], [5.645, 2.652, 6.405], [4.029, 6.435, 9.954], [9.346, 2.083, 6.379], [3.34, 6.514, 8.496], [2.411, 8.58, 6.47], [6.914, 4.845, 7.664], [7.752, 9.67, 12.567], [8.411, 7.38, 8.202], [0.634, 9.281, 10.171], [9.21, 0.298, 10.858], [2.529, 1.656, 10.405], [0.404, 7.352, 8.599], [8.251, 6.157, 5.88], [1.647, 2.975, 7.678], [6.047, 0.08, 6.313], [3.546, 8.186, 12.284], [5.942, 1.275, 8.65], [7.245, 3.489, 11.807], [10.173, 9.781, 6.055], [5.257, 0.092, 9.492], [8.738, 3.546, 5.895], [3.786, 0.657, 9.98], [0.667, 8.96, 8.62], [6.588, 2.146, 15.073], [0.352, 9.704, 12.8], [3.16, 9.709, 12.508], [1.888, 7.181, 20.173], [1.857, 4.674, 22.635], [8.854, 4.668, 22.641], [0.105, 0.532, 22.343], [0.11, 7.257, 23.736], [7.019, 7.981, 20.175], [5.508, 4.301, 20.461], [7.108, 5.783, 22.356], [8.909, 10.568, 18.56], [7.108, 0.534, 22.35], [5.36, 6.113, 24.167], [0.09, 3.254, 22.152], [3.606, 2.004, 23.736], [8.808, 7.044, 20.267], [1.855, 0.864, 24.153], [0.045, 6.654, 18.512], [5.354, 3.302, 24.12], [2.751, 1.655, 19.709], [1.865, 8.557, 24.099], [3.624, 8.506, 22.148], [0.102, 2.005, 23.735], [4.001, 2.162, 15.316], [3.615, 7.259, 23.736], [2.13, 4.587, 20.368], [8.861, 8.554, 24.113], [8.589, 8.248, 16.982], [1.861, 6.117, 24.159], [1.849, 3.304, 24.102], [5.361, 9.919, 22.632], [0.058, 8.185, 20.074], [8.857, 0.859, 24.161], [3.61, 0.534, 22.341], [5.365, 8.555, 24.111], [7.127, 3.088, 19.958], [5.54, 0.297, 18.764], [5.36, 4.668, 22.644], [3.758, 6.992, 18.396], [3.734, 3.374, 19.979], [3.665, 4.509, 18.253], [5.211, 5.735, 17.691], [5.352, 0.859, 24.159], [9.312, 5.46, 16.687], [-0.014, 2.989, 15.289], [7.104, 2.005, 23.743], [5.272, 7.192, 20.442], [8.856, 9.918, 22.634], [2.954, 9.635, 15.207], [8.863, 6.112, 24.165], [3.614, 3.255, 22.155], [0.66, 6.491, 14.83], [3.612, 5.781, 22.351], [3.566, 8.574, 16.841], [7.605, 0.212, 16.737], [6.926, 6.28, 18.562], [8.156, 3.636, 18.159], [8.848, 3.302, 24.119], [7.102, 3.252, 22.158], [1.859, 9.923, 22.628], [0.157, 9.349, 18.402], [0.107, 5.78, 22.35], [3.625, 8.263, 20.127], [-0.062, 1.198, 19.408], [8.777, 5.574, 18.822], [8.614, 4.416, 20.468], [8.888, 9.565, 20.4], [3.373, 9.632, 18.562], [1.976, 5.732, 18.726], [5.262, 9.8, 20.471], [0.104, 8.505, 22.15], [7.113, 7.259, 23.742], [-0.024, 7.474, 16.42], [7.114, 8.503, 22.153], [1.748, 9.689, 20.507], [5.163, 3.456, 14.617], [8.786, 0.868, 14.47], [1.878, 9.891, 13.662], [6.872, 8.759, 16.444], [10.406, 0.855, 15.428], [6.825, 8.189, 13.254], [0.741, 4.13, 17.935], [6.923, 9.174, 18.532], [5.423, 4.71, 15.97], [2.872, 0.915, 15.633], [7.336, 7.529, 14.881], [5.154, 10.01, 16.916], [5.276, 2.257, 19.024], [1.571, 1.026, 14.392], [5.318, 7.488, 16.534], [9.843, 3.62, 16.869], [1.834, 0.894, 17.056], [1.512, 4.846, 12.67], [7.433, 1.145, 19.436], [1.555, 0.478, 18.973], [9.669, 1.497, 17.086], [0.078, 9.5, 15.633], [6.216, 3.799, 13.003], [6.562, 9.862, 14.741], [1.885, 7.46, 16.937]]}, "run_times": ["melt and quench of 2 cells with the learned potential PET-MAD, 64 runs (170 atoms): 2,141 to 6,332 s each on 4 vCPUs (AMD EPYC, Intel Xeon).", "r²SCAN relaxation, 128 runs (170 atoms): 119 to 1,205 s each on 16 vCPUs (AMD EPYC, Intel Xeon).", "HSE06 single point, 4 runs (170 atoms): 407 to 812 s each on 16 vCPUs (AMD EPYC)."]}